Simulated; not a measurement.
{"formula": "Ba2PdAg", "space_group": "P2_1/m", "property": "Bader charges", "method": {"name": "r²SCAN, with Bader's analysis of the density", "program": "our DFT code", "known_error": "In our tests on over 100 crystals, our DFT code's and VASP's mean charges of an element differed by 0.01 e in the median, and by about 0.3 e at most, in perchlorates, where our DFT code's match a calculation with all the electrons."}, "notes": ["A Bader charge is not an oxidation state: in a salt it's usually smaller, and in an alloy it also counts how the atoms share the space.", "Our own script averages the atoms' charges, and gives any maximum of the density on a bond between two like atoms of a non-metal or metalloid to those atoms.", "Electrons between the atoms, as in an electride, count as an atom's unless the density has a maximum there."], "caution": "The crystal's structure or ground state is in some doubt; see the notes after the results.", "structure": {"cell": {"a": 6.588, "b": 4.778, "c": 9.062, "beta": 110.4}, "sites": [["Ba", "2e", 0.2228, 0.25, 0.4378], ["Ba", "2e", 0.2317, 0.25, 0.9255], ["Pd", "2e", 0.6312, 0.25, 0.2833], ["Ag", "2e", 0.6408, 0.25, 0.7833]], "relaxed_in": "r²SCAN", "starting_structure": "a calculated one from the Open Quantum Materials Database"}, "values": {"mean_charges_e": {"Ba": 1.13, "Pd": -1.33, "Ag": -0.94}, "mean_basin_volumes_Å3": {"Ba": 31.6, "Pd": 35.8, "Ag": 34.8}}, "ground_state": {"method": "r²SCAN", "program": "our DFT code", "energy_above_hull_meV_per_atom": 1, "magnetic_order": "none"}, "notes_on_the_results": {"notes": ["The remaining notes are on the crystal's structure and ground state.", "Learned potentials relaxed some other structures of this formula and put them higher, and DFT didn't calculate them, so one may still be lower."]}, "run_times": {"this_property": ["Our DFT code, r²SCAN single point with Bader charges (8 atoms, 324 k-points): 15 s on 16 vCPUs (AMD EPYC)."]}}